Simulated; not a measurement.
{"title": "On fluorinated rutile SnO₂(110), with 9.3 F per nm², one Sn atom takes 1 Cl in exchange for the surface's halide", "sort": "ligand exchange", "process": "A model of a step in thermal atomic layer etching. Materials and reagents are varied systematically, so this pair needn't be a known or workable etch.", "surface": "fluorinated rutile SnO₂(110), with 9.3 F per nm². The reacting atom is one of the top Sn atoms, chosen for its bonds to F. It starts with 5 O and 1 F as neighbours, of which 1 F is terminal.", "notation": "Each energy is that of its equation's right side less the left, so it's negative where energy is released. What isn't in square brackets is a gas.", "series": [{"series": "On fluorides and fluorinated surfaces, a metal atom takes 1 Cl in exchange for the surface's halide", "what_changes": "the surface", "here": "fluorinated rutile SnO₂(110), with 9.3 F per nm²"}, {"series": "On fluorinated rutile SnO₂(110), with 9.3 F per nm², one Sn atom takes 1 of an anionic ligand in exchange for the surface's halide", "what_changes": "the ligand", "here": "Cl"}, {"series": "On fluorinated rutile SnO₂(110), with 9.3 F per nm², one Sn atom takes one Cl after another", "what_changes": "their number", "here": 1}], "method": {"slab": "The slab was cut from the bulk crystal, with 4 trilayers, of which the lowest 2 are held. Some of the top layer's O were each exchanged for two F, at places that were sought with the learned potential PET-MAD and ranked in r²SCAN+rVV10. Its back has the same ending, which is held too. For this record DFT relaxed all but the 78 held atoms of the slab's 156 (Sn₄₈O₈₄F₂₄), in a periodic cell of 11.71 by 11.71 Å at 70° (1.29 nm²) that is 35 Å high.", "dft": "Plane-wave PAW DFT in our DFT code, with a cutoff of 570 eV (around which the plane waves fade out), the Γ point alone, Gaussian smearing of 0.02 eV and a dipole correction. Each gas is one molecule in a box, at the same cutoff. Structures were converged on r²SCAN+rVV10's own forces, to 0.03 eV/Å unless a doubt says otherwise, by our optimiser, in which a learned potential only chooses the next point. Each energy is then a single point with a search for lower electronic states, magnetic ones included. The values in HSE06-D3(BJ), rev-vdW-DF2, RPBE and ωB97M-V are such single points on r²SCAN+rVV10's structures, and not those methods' own minima or saddles. RPBE has no dispersion term, so can put a state that dispersion binds, as it does a large adsorbed molecule, far too high.", "search": "Each changed surface was searched with the potential PET-MAD-S 1.6, learned from r²SCAN without spin, with D3(BJ) added, in 144 to 768 relaxations from random starts, short hot dynamics, ligands placed anew and hops of anions. Only forms in which every ligand is whole and bonded to the reacting atom, and no other metal atom has moved by over 1.6 Å, were counted. Those counts include a deeper search, from new starts and with more moves of anions, for the surface without its Sn atom and 4 F. The vacancy was also searched without the limit on moves, which gained 0.1 eV at most. Molecules' shapes and spins were searched with the learned potential OrbMol-v2. DFT relaxed the lowest one or few of each, and its own lowest is given. A lower form may exist."}, "known_errors": ["This sort missed our check against the temperatures at which chlorosilanes and TiCl₄ begin to etch fluoride powders, which tests only an order. Over 17 cases, the energy of an atom's whole removal from one flat face in r²SCAN+rVV10 put 28 of 38 like pairs (74%) in the measured order, where the mark was 75% and chance gives 50%. Those cases rest on seven slabs, and no other ligand or sort of surface was tested.", "A search with twice the effort and another seed led DFT to a form of one of the changed surfaces over 0.1 eV lower in 11 of 46 repeated cases (by up to 1.33 eV). Those repeats were made without any deeper search. On halides, slabs with 1.5 to 2.1 times the atoms changed 12 cases' energies by 0.076 eV on average (2.1% of their mean size), and by at most 0.22. VASP, on the same structures and where it found the same total moments, changed 26 cases' energies by 0.035 eV on average (1.3% of their mean size), and by at most 0.18. A finer k-mesh changed 24 cases' energies by 0.007 eV on average (0.2% of their mean size), and by at most 0.08.", "With two or more ligands on the atom, one search alone can miss a far lower form. ", "Molecules and crystals passed our check of the changes between like cases, against measured or tabulated enthalpies, which include the vibrations that these energies lack. r²SCAN+rVV10's mean errors, with their shares of the enthalpies' mean size, were 0.17 eV (5%) for 19 sublimations of halides, 0.10 eV (9%) for 13 gaseous dimers and adducts, 0.31 eV (33%) for 9 gas reactions that each exchange two to four F for Cl (half of it from InF₃ alone) and 0.33 eV (35%) for 4 reactions that form gaseous acetylacetonates. In the first two groups its values mostly lie above the enthalpies. On r²SCAN+rVV10's structures the four shares were 4, 8, 50 and 52% in HSE06-D3(BJ); 11, 10, 39 and 46% in rev-vdW-DF2; 43, 42, 41 and 53% in RPBE; 4, 5, 35 and 24% in ωB97M-V.", "Energies are electronic ones, extrapolated to no smearing, with no zero-point, thermal or entropy terms and no spin–orbit coupling. They hold for this slab and coverage, and the slab's size wasn't varied for this case.", "These are differences between minima. No barrier was calculated, nor any decomposition of the ligands, and each gas is the one written molecule, though some would condense or form larger ones."], "doubts": ["Binding on this face changes with the number of layers. On the bare slab, split water is bound about 0.1 eV (6%) more weakly than with five or six."], "values": [{"quantity": "energy to take up the last ligand from its acid", "definition": "[the starting surface] + HCl → [the surface with 1 Cl on its Sn atom and 1 F fewer] + HF", "eV": {"r²SCAN+rVV10": -0.22, "HSE06-D3(BJ)": -0.38, "rev-vdW-DF2": -0.25, "RPBE": -0.08, "ωB97M-V": -0.3}, "agreement": "The 4 methods with dispersion agree on the sign, and span 0.16 eV, or 73% of r²SCAN+rVV10's value. RPBE, without dispersion, has the same sign as r²SCAN+rVV10."}, {"quantity": "energy for the atom to leave with its ligands", "definition": "[the surface with 1 Cl on its Sn atom and 1 F fewer] → [the surface without its Sn atom and 4 F] + SnF₃Cl", "eV": {"r²SCAN+rVV10": 5.76, "HSE06-D3(BJ)": 5.62, "rev-vdW-DF2": 4.53, "RPBE": 2.36, "ωB97M-V": 5.84}, "agreement": "The 4 methods with dispersion agree on the sign, and span 1.31 eV, or 23% of r²SCAN+rVV10's value. RPBE, without dispersion, has the same sign as r²SCAN+rVV10."}, {"quantity": "energy for the atom to leave as its plain halide", "definition": "[the starting surface] → [the surface without its Sn atom and 4 F] + SnF₄", "eV": {"r²SCAN+rVV10": 5.96, "HSE06-D3(BJ)": 5.73, "rev-vdW-DF2": 4.69, "RPBE": 2.67, "ωB97M-V": 5.98}, "agreement": "The 4 methods with dispersion agree on the sign, and span 1.29 eV, or 22% of r²SCAN+rVV10's value. RPBE, without dispersion, has the same sign as r²SCAN+rVV10."}, {"quantity": "energy of the whole removal from this site", "definition": "[the starting surface] + HCl → [the surface without its Sn atom and 4 F] + SnF₃Cl + HF", "eV": {"r²SCAN+rVV10": 5.54, "HSE06-D3(BJ)": 5.24, "rev-vdW-DF2": 4.28, "RPBE": 2.28, "ωB97M-V": 5.54}, "agreement": "The 4 methods with dispersion agree on the sign, and span 1.26 eV, or 23% of r²SCAN+rVV10's value. RPBE, without dispersion, has the same sign as r²SCAN+rVV10."}, {"quantity": "energy to take up the last ligand from another reagent", "definition": "[the starting surface] + SiCl₄ → [the surface with 1 Cl on its Sn atom and 1 F fewer] + SiFCl₃", "eV": {"r²SCAN+rVV10": -0.77, "HSE06-D3(BJ)": -0.81, "rev-vdW-DF2": -0.73, "RPBE": -0.54, "ωB97M-V": -0.82}, "agreement": "The 4 methods with dispersion agree on the sign, and span 0.09 eV, or 12% of r²SCAN+rVV10's value. RPBE, without dispersion, has the same sign as r²SCAN+rVV10."}, {"quantity": "energy of the whole removal from this site by that reagent", "definition": "[the starting surface] + SiCl₄ → [the surface without its Sn atom and 4 F] + SnF₃Cl + SiFCl₃", "eV": {"r²SCAN+rVV10": 5.0, "HSE06-D3(BJ)": 4.8, "rev-vdW-DF2": 3.8, "RPBE": 1.82, "ωB97M-V": 5.02}, "agreement": "The 4 methods with dispersion agree on the sign, and span 1.22 eV, or 24% of r²SCAN+rVV10's value. RPBE, without dispersion, has the same sign as r²SCAN+rVV10."}], "states": {"about": "All of these are r²SCAN+rVV10's, unless a key names another method. An atom's number is its place in the cell, and a bonded neighbour is any atom within about 1.3 times the sum of the covalent radii. A slab's gap and edges are those of the whole thin slab at its k-points, surface states and underside included, so they aren't the material's own. Where a molecule has no bound empty level, its LUMO is a state of its box. The dipole is the whole cell's, and is positive where its positive end is on top. Numbers differ from state to state. Positions are those of the reacting atom, its ligands and their bonded neighbours, or of the atoms around a vacancy, with the vacuum along +z.", "each": [{"state": "the starting surface", "formula": "Sn₄₈O₈₄F₂₄", "bonded_neighbours_Å": {"Sn139": "F151 1.90, O109 2.09, O123 2.09, O131 2.09, O127 2.09, O121 2.09"}, "bonds_that_tie_it_to_the_surface_Å": {"Sn139": [2.09, 2.09, 2.09, 2.09, 2.09]}, "bader_charges_e": {"Sn139": 2.65}, "gap_eV": {"r²SCAN+rVV10": 2.17, "HSE06-D3(BJ)": 3.29}, "band_edges_from_the_vacuum_eV": {"r²SCAN+rVV10": {"highest_filled": -9.93, "lowest_empty": -7.76}, "HSE06-D3(BJ)": {"highest_filled": -10.93, "lowest_empty": -7.64}}, "dipole_e_Å": -0.01, "positions_Å": "O109 7.16 0.92 16.07; O121 9.24 0.74 18.04; O123 6.62 -1.09 18.04; O127 5.08 1.10 18.04; O131 7.70 2.94 18.04; Sn139 7.16 0.92 18.15; F151 7.16 0.92 20.05"}, {"state": "the surface with 1 Cl on its Sn atom and 1 F fewer", "formula": "Sn₄₈O₈₄ClF₂₃", "bonded_neighbours_Å": {"Sn139": "O127 2.10, O123 2.10, O121 2.10, O131 2.10, O109 2.11, Cl156 2.31"}, "bonds_that_tie_it_to_the_surface_Å": {"Sn139": [2.1, 2.1, 2.1, 2.1, 2.11]}, "ligands'_bonds_to_metal_atoms_Å": ["Cl: Cl156–Sn139 2.31"], "rise_from_its_starting_place_Å": 0.05, "bader_charges_e": {"Sn139": 2.5, "Cl156": -0.52}, "gap_eV": {"r²SCAN+rVV10": 1.32, "HSE06-D3(BJ)": 2.19}, "band_edges_from_the_vacuum_eV": {"r²SCAN+rVV10": {"highest_filled": -8.92, "lowest_empty": -7.6}, "HSE06-D3(BJ)": {"highest_filled": -9.65, "lowest_empty": -7.46}}, "dipole_e_Å": 0.11, "positions_Å": "O109 7.16 0.92 16.09; O121 9.25 0.74 18.04; O123 6.61 -1.10 18.04; O127 5.08 1.10 18.04; O131 7.71 2.94 18.03; Sn139 7.16 0.92 18.20; Cl156 7.16 0.92 20.51"}, {"state": "HCl", "formula": "HCl", "bonded_neighbours_Å": {"H1": "Cl2 1.28"}, "bader_charges_e": {"H1": 0.29, "Cl2": -0.29}}, {"state": "HF", "formula": "HF", "bonded_neighbours_Å": {"H1": "F2 0.92"}, "bader_charges_e": {"H1": 0.72, "F2": -0.72}}, {"state": "the surface without its Sn atom and 4 F", "formula": "Sn₄₇O₈₄F₂₀", "other_starts_relaxed_by_dft_lie_higher_by_eV": [0.21, 0.46], "bonded_neighbours_Å": {"O109": "Sn85 1.97, Sn90 1.98", "O121": "Sn135 1.94, Sn143 1.95", "O131": "Sn136 1.94, Sn143 1.95", "O123": "Sn139 1.95, Sn133 1.95", "O127": "Sn139 1.95, Sn134 1.95", "Sn139": "O123 1.95, O127 1.95, O110 2.01, O126 2.16, O129 2.16", "Sn143": "O131 1.95, O121 1.95, O111 2.01, O122 2.11, O132 2.11", "Sn133": "O123 1.95, O128 2.04, O117 2.05, O115 2.06, F144 2.09, F149 2.15"}, "gap_eV": {"r²SCAN+rVV10": 1.68, "HSE06-D3(BJ)": 2.74}, "dipole_e_Å": 1.01, "positions_Å": "O109 7.17 0.92 16.01; O121 9.44 0.78 18.42; O123 6.51 -1.29 18.44; O127 4.86 1.07 18.44; O131 7.81 3.11 18.42; Sn133 7.75 -2.73 18.02; Sn139 4.66 -0.83 18.03; Sn143 9.67 2.67 18.02"}, {"state": "SnF₃Cl", "formula": "SnClF₃", "bonded_neighbours_Å": {"Sn1": "F3 1.89, F2 1.89, F4 1.89, Cl5 2.27"}, "bader_charges_e": {"Sn1": 2.55, "F2": -0.69, "F3": -0.69, "F4": -0.69, "Cl5": -0.49}, "homo_lumo_gap_eV": {"r²SCAN+rVV10": 5.31, "HSE06-D3(BJ)": 6.35}, "positions_Å": "Sn1 8.05 8.14 7.97; F2 9.15 9.15 6.83; F3 6.75 7.30 6.89; F4 7.13 9.35 9.09; Cl5 9.24 6.63 9.18"}, {"state": "SnF₄", "formula": "SnF₄", "bonded_neighbours_Å": {"Sn1": "F5 1.88, F4 1.88, F2 1.88, F3 1.88"}, "bader_charges_e": {"Sn1": 2.72, "F5": -0.68}}, {"state": "SiCl₄", "formula": "SiCl₄", "bonded_neighbours_Å": {"Si1": "Cl3 2.02, Cl2 2.02, Cl5 2.02, Cl4 2.02"}, "bader_charges_e": {"Si1": 3.03, "Cl5": -0.76}}, {"state": "SiFCl₃", "formula": "SiCl₃F", "bonded_neighbours_Å": {"Si1": "F2 1.57, Cl3 2.01, Cl4 2.01, Cl5 2.01"}, "bader_charges_e": {"Si1": 3.14, "F2": -0.86, "Cl5": -0.76}}]}, "run_times": ["r²SCAN+rVV10 relaxation in our DFT code, with the learned potential PET-MAD choosing the steps, 7 runs (151 to 156 atoms): 72 to 251 s each on 16 vCPUs (AMD EPYC, Intel Xeon).", "r²SCAN+rVV10 single point in our DFT code, with a search for lower electronic states, 7 runs (151 to 156 atoms): 91 to 173 s each on 16 vCPUs (AMD EPYC).", "search for low forms with the learned potential PET-MAD and D3(BJ), 5 runs (151 to 156 atoms): 1,111 to 5,797 s each on 16 vCPUs (AMD EPYC, Intel Xeon).", "search for low forms with the learned potential PET-MAD and D3(BJ) (156 atoms): 2,001 s on 32 vCPUs (Intel Xeon).", "rev-vdW-DF2 single point in our DFT code, with a search for lower electronic states, 4 runs (151 to 156 atoms): 67 to 197 s each on 16 vCPUs (AMD EPYC, Intel Xeon).", "RPBE single point in our DFT code, with a search for lower electronic states, 4 runs (151 to 156 atoms): 55 to 121 s each on 16 vCPUs (AMD EPYC, Intel Xeon).", "HSE06-D3(BJ) single point in our DFT code, with a search for lower electronic states, 2 runs (156 atoms): 15 to 19 s each on one H200.", "ωB97M-V single point in our DFT code, with a search for lower electronic states, 2 runs (156 atoms): 35 to 38 s each on one H200.", "search for a molecule's low forms with the learned potential OrbMol-v2, 6 runs (2 to 5 atoms): 9 to 18 s each on 8 vCPUs (AMD EPYC).", "r²SCAN+rVV10 relaxation of a molecule in our DFT code, with the learned potential OrbMol-v2 choosing the steps, 6 runs (2 to 5 atoms): 12 to 19 s each on 16 vCPUs (AMD EPYC).", "r²SCAN+rVV10 single point of a molecule in our DFT code, with a search for lower electronic states, 6 runs (2 to 5 atoms): 31 to 37 s each on 8 vCPUs (AMD EPYC).", "rev-vdW-DF2 single point of a molecule in our DFT code, with a search for lower electronic states, 6 runs (2 to 5 atoms): 18 to 26 s each on 8 vCPUs (AMD EPYC).", "RPBE single point of a molecule in our DFT code, with a search for lower electronic states, 6 runs (2 to 5 atoms): 9 to 13 s each on 8 vCPUs (AMD EPYC).", "HSE06-D3(BJ) single point of a molecule in our DFT code, with a search for lower electronic states, 4 runs (2 to 5 atoms): 17 to 28 s each on 8 vCPUs (AMD EPYC).", "ωB97M-V single point of a molecule in our DFT code, with a search for lower electronic states, 4 runs (2 to 5 atoms): 60 to 99 s each on 8 vCPUs (AMD EPYC).", "HSE06-D3(BJ) single point in our DFT code, with a search for lower electronic states, 2 runs (151 atoms): 732 to 964 s each on 16 vCPUs (AMD EPYC, Intel Xeon).", "ωB97M-V single point in our DFT code, with a search for lower electronic states, 2 runs (151 atoms): 1,204 to 1,850 s each on 16 vCPUs (AMD EPYC, Intel Xeon).", "HSE06-D3(BJ) single point of a molecule in our DFT code, with a search for lower electronic states, 2 runs (5 atoms): 10 to 12 s each on one H200.", "ωB97M-V single point of a molecule in our DFT code, with a search for lower electronic states, 2 runs (5 atoms): 13 to 14 s each on one H200."]}